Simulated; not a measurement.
{"formula": "Al5C3N", "space_group": "P6_3mc", "property": "point defect", "of": {"defect": "N vacancy"}, "method": {"name": "DD-RSH-CAM supercell at one k-point, with the atoms held where r²SCAN left them after a search in PBEsol, and corrected for its size", "program": "VASP 6.6.1, with our DFT code for the band gap and the permittivities, and pydefect 0.10.1 for the correction", "known_error": "Seven anion vacancies' levels were 0.2 eV from measured ones on average."}, "notes": ["Charges from +3 to −1 were calculated, in a supercell of 126 atoms whose images lie 8.7 Å apart. There, at one mean-value k-point, away from Γ, VASP relaxed twelve defect structures with PBEsol, and then, with r²SCAN, the best at each charge that the defect held. A relaxation stops, often at its first step in the second functional, once it is predicted to gain under 4 meV more in the first or 8 meV in the second, and that gain is counted. One that runs out of steps may have up to 50 meV left. The size correction (after Kumagai and Oba) uses a static permittivity of 13.8 to 14.4 by axis.", "The exact exchange is cut off at 7.0 Å, the radius of a sphere of the supercell's volume, but the nearest images lie only 8.7 Å apart. So electrons partly exchange with their own copies, which lowers the valence band, and can put a level in DD-RSH-CAM too high in the gap by some tenths of an eV.", "The remaining notes are on the crystal's structure and ground state.", "A real form can lie above another if it is made at high pressure or temperature. DFT can also misrank two forms, as r²SCAN puts rutile above anatase, and hcp Co above bcc.", "The gap in r²SCAN is typically 20 to 30% too narrow, by our tests."], "caution": "Some of these results are doubtful; see the notes after them.", "values": {"host_band_gap_eV": 1.89, "stable_charges": [1, 0], "further_charges_may_be_stable": true, "transition_levels": [{"charges": "+1/0", "above_valence_band_eV": null, "below_conduction_band_eV": null}]}, "structure": {"cell": {"a": 3.289, "c": 21.682}, "sites": [["Al", "2a", 0, 0, 0], ["Al", "2a", 0, 0, 0.1883], ["Al", "2b", "1/3", "2/3", 0.0846], ["Al", "2b", "1/3", "2/3", 0.3028], ["Al", "2b", "1/3", "2/3", 0.8946], ["C", "2a", 0, 0, 0.0985], ["C", "2a", 0, 0, 0.3455], ["C", "2b", "1/3", "2/3", 0.9817], ["N", "2b", "1/3", "2/3", 0.218]], "relaxed_in": "r²SCAN", "starting_structure": "a measured one from the Crystallography Open Database"}, "ground_state": {"method": "r²SCAN", "program": "our DFT code", "energy_above_hull_meV_per_atom": 55, "magnetic_order": "none"}, "notes_on_the_results": {"notes": ["VASP then ran DD-RSH-CAM on three of the defect's structures and on the perfect cell, with the atoms held. Those are the states that were stable in r²SCAN or might become so, and the hybrid hasn't tested any other charge. The valence-band top is the perfect cell's highest level, moved by r²SCAN's step from its k-point to the true top, and the gap of 1.9 eV is DD-RSH-CAM's by our DFT code. DD-RSH-CAM's share of exact exchange falls from 100% at short range to 15% at long range, which is the inverse of the crystal's electronic permittivity, and is half way between at 0.4 Å.", "A carrier that is widely spread in r²SCAN isn't shown to be localised in the hybrid. In so small a cell its exchange with itself and the size correction then make its level too deep, so that isn't settled.", "A charge of −1 isn't counted, since its last carriers may belong to the host, and stay near the defect only in so small a cell. But it may be a real state of the defect.", "As the Fermi level rises through the gap, the defect's charge seems to go from +1 to 0, then −1. (+1/0) isn't settled, and came out 1.79 eV above the valence-band top and 0.10 eV below the conduction-band bottom. (0/−1) isn't settled, and came out 1.85 eV above the valence-band top and 0.04 eV below the conduction-band bottom.", "Counting from the valence-band top, the study from r²SCAN's energies, in HSE06's gap of 1.6 eV, has (+1/0) not settled.", "At a charge of +1, its 4 nearest Al (at first 1.84 to 2.01 Å away) move by up to 0.2 Å outwards and 0.1 Å inwards. At a charge of 0, with one unpaired electron and 60% of the atoms' spin on three Al, two N and one C, its 4 nearest Al (at first 1.84 to 2.01 Å away) move by up to 0.2 Å outwards and 0.3 Å inwards. At a charge of −1, its 4 nearest Al (at first 1.84 to 2.01 Å away) move by up to 0.2 Å outwards and 0.5 Å inwards.", "At a charge of 0 the structure wasn't relaxed in the hybrid, and may spread the electron too far in so polar a crystal, so its level may be deeper.", "Not every starting structure settled in the search for a distortion that traps an electron at a charge of +1, so a lower state at a charge of 0 may have been missed.", "The remaining notes are on the crystal's structure and ground state.", "Another structure of this formula, one from the Materials Project in space group P6_3/mmc, lies 9 meV per atom below the crystal."]}, "run_times": {"this_property": ["Our DFT code, r²SCAN DFPT permittivity and Born charges with their ground state (18 atoms, 128 k-points, further k-points of its own for the field's response): 14 s on 16 vCPUs (AMD EPYC).", "Our DFT code, RPA@r²SCAN dielectric matrix at one q-point with its ground state (18 atoms, 9 k-points, 848 empty bands, 150 eV screening cutoff): 49 s on 16 vCPUs (AMD EPYC).", "Our DFT code, DD-RSH-CAM single point (18 atoms, 128 k-points): 35 s on 16 vCPUs (AMD EPYC).", "Our DFT code, r²SCAN single point (18 atoms, 98 k-points): 10 s on 4 vCPUs (AMD EPYC).", "Our DFT code, HSE06 single point (18 atoms, 128 k-points): 36 s on 16 vCPUs (AMD EPYC).", "Our DFT code, r²SCAN single point with band energies (18 atoms, 162 k-points, bands at 4 k-points): 32 s on 4 vCPUs (Intel Xeon).", "Our DFT code, r²SCAN DFPT Γ-point phonons, permittivity and Born charges with their ground state (18 atoms, 128 k-points, further k-points of its own for the field's response): 39 s on 16 vCPUs (AMD EPYC).", "pydefect, finite-size charge corrections, 16 runs: 2 to 6 s each on 4 vCPUs (AMD EPYC), summing to 47 s.", "Its runs, timed or not, include those on the perfect crystal, and the semilocal search for the defect's structures."]}}